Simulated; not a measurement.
{"formula": "K2Yb2BiP", "space_group": "P4mm", "property": "electric field gradients and quadrupole couplings", "method": {"name": "r²SCAN+rVV10", "program": "dft", "known_error": "In our tests on 74 crystals, 83 quadrupole couplings of various elements lay typically 10% from the measured ones, and within 25% four times in five, though small ones can be far off."}, "notes": ["The gradients are for atoms at rest. Vzz is the tensor's principal value of largest size. A coupling is the size of eQVzz/h, for the isotope's tabulated quadrupole moment Q (Stone, IAEA, INDC(NDS)-0833, 2021, and for Bi arXiv:2503.19488). A site's number counts its element's sites in the structure's order. The gradients are calculated with harder PAW data than usual, which can change the gradients at elements other than Bi by about a tenth.", "Spin–orbit coupling is left out, which can move the gradients at and beside Yb and Bi. In our tests it moved some heavy elements' by next to nothing, and Bi's in Bi₂Se₃ by over half.", "The remaining notes are on the crystal's structure and ground state.", "r²SCAN binds trivalent Yb too weakly, by about 0.6 eV for each Yb atom beyond its usual error, and divalent YbCl₂ by 0.4, in our tests against measurement.", "r²SCAN puts ytterbium's filled 4f states too high, so the real gap may be much wider than r²SCAN's.", "With spin–orbit coupling a gap in r²SCAN+rVV10 is usually too narrow, so it needn't be nearer the real one than the gap without."], "values": {"sites": {"K1": {"Vzz_1e21_V_per_m2": -0.9, "asymmetry": 0.0, "isotope": "39K", "quadrupole_coupling_size_MHz": 1.31, "highest_NQR_line_MHz": 0.657}, "K2": {"Vzz_1e21_V_per_m2": -0.078, "asymmetry": 0.0, "isotope": "39K", "quadrupole_coupling_size_MHz": 0.114, "highest_NQR_line_MHz": 0.057}, "Yb": {"Vzz_1e21_V_per_m2": null}, "Bi": {"Vzz_1e21_V_per_m2": 19.5, "asymmetry": 0.0, "Vzz_axis": "along c (towards a neighbouring K)", "isotope": "209Bi", "quadrupole_coupling_size_MHz": 199, "highest_NQR_line_MHz": 33.2}, "P": {"Vzz_1e21_V_per_m2": 1.54, "asymmetry": 0.0}}}, "structure": {"cell": {"a": 5.062, "c": 8.076}, "sites": [["K", "1a", 0, 0, 0], ["K", "1b", 0.5, 0.5, 0.2552], ["Yb", "2c", 0.5, 0, 0.6554], ["Bi", "1a", 0, 0, 0.4217], ["P", "1b", 0.5, 0.5, 0.818]], "relaxed_in": "r²SCAN+rVV10", "starting_structure": "a calculated one from the Open Quantum Materials Database"}, "ground_state": {"method": "r²SCAN+rVV10", "program": "dft", "energy_above_hull_meV_per_atom": 132, "magnetic_order": "none"}, "notes_on_the_results": {"notes": ["In 10²¹ V/m², Vzz comes out as −14.8 (asymmetry 0.17) at Yb. That isn't given as a value, since the f shell may be partly filled, and this calculation can't be relied on for which of its orbitals are filled.", "By Löwdin's projections, Bi's p orbital along the axis of Vzz holds 1.33 electrons, and the two across it 1.41 each on average. These counts move charge from anions to cations, so they compare only between sites with like neighbours, and to about 0.03 electron. In our tests an imbalance of under 0.2 electron followed the gradient poorly.", "The remaining notes are on the crystal's structure and ground state.", "Spin–orbit coupling takes the ground state's density of states at the Fermi level from 0.00 to 9.39 per eV per atom."]}, "run_times": {"this_property": ["r²SCAN+rVV10 single point with electric field gradients (6 atoms, 192 k-points, 800 eV cutoff): 98 s on 4 vCPUs (Intel Xeon).", "r²SCAN+rVV10 single point (6 atoms, 192 k-points): 31 s on 4 vCPUs (Intel Xeon).", "Together these used 8.6 vCPU-minutes."]}}